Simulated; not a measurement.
{"material": "amorphous SiO₂/largely crystalline HfO₂ with an oxide layer of 50% Lu and 50% Pm", "family": "dipole layers between amorphous silica and largely crystalline hafnia", "design": {"dopant": "Lu", "codopant": "Pm", "share": 50}, "added_cations_1e14_per_cm2": {"Lu": 3.63, "Pm": 3.63}, "method": "Learned potentials made this structure. NEP89 quenched the two films, and PET-MAD relaxed them, and then, with every mass set to 25 u, melted the middle of the stack at 5000 K, held it at 3200 K for 4.5 ps, cooled it to 1400 K in 9 ps and then to 100 K, and relaxed it. r²SCAN in our DFT code at 500 eV (PAW, Γ point, dipole correction) then relaxed it for up to 12 steps, towards 0.12 eV/Å. Atoms tagged 0 stayed where the potentials put them, and those tagged 2 moved as one body. The undoped stacks' and crystalline oxides' values were calculated beforehand in our DFT code, with the same PAW files. A threshold shift is the vacuum step of a blank, which is the same stack with a layer of HfO₂, less this stack's. The learned potential is poor for open 4f shells, so it melted La in place of Pm, and only the DFT relaxation tells the two apart. There Pm is trivalent, with its 4f electrons held in the core, so their levels are left out of the gap.", "check_against_measurements": "This method missed its check: for six elements, differences between mean shifts were 0.32 V off, where 0.25 was allowed and predicting no change gives 0.44. That supports a large change's direction, and not its size. The other quantities are unchecked. No measured shift was compared for Lu. No measured shift was compared for Pm.", "limits": "There is no silicon channel, gate metal or fixed charge, and the layer was put at the interface by hand. The potentials have no explicit long-range electrostatics. PET-MAD's energies favour large dipoles more than r²SCAN's do, so it probably exaggerates differences between layers. The slab's free faces can set its gap. The melt's height is fixed by an assumed volume for each oxide, which the added thickness mostly repeats.", "note": "This is one small glass. Its step scatters from glass to glass by 0.6 to 1.2 V, depending on the layer, so only the mean of many is a prediction. A state's shares are as our DFT code divides it among the atoms, and another division would give other shares.", "caution": "Some of these results are doubtful; see the notes after them.", "zero_of_the_shifts": "The blank only adds HfO₂ to HfO₂, which should shift nothing, yet its vacuum step lies 0.26 ± 0.05 V from that of the stack with no layer, for an unknown cause. So the zero of these shifts is unsure by about that much, and those from the blank were mostly more negative than the measured ones.", "threshold_shift_of_all_cells_V": {"mean": -0.48, "standard_error": 0.073, "cells": 127, "mean_from_the_stack_with_no_layer": -0.215}, "r2SCAN": {"vacuum_step_hafnia_less_silica_eV": -3.002, "slab_gap_eV": 3.098, "highest_filled_state_shares": {"Si": 0.03, "O": 0.95, "Hf": 0.0, "Lu": 0.01, "Pm": 0.0}, "lowest_empty_state_shares": {"Si": 0.0, "O": 0.42, "Hf": 0.57, "Lu": 0.01, "Pm": 0.0}, "threshold_shift_V": 1.161, "largest_force_left_eV_per_angstrom": 0.099, "dopants": {"Lu": {"effective_coordination_number": 5.26, "oxygen_bond_angstrom": 2.2, "share_of_its_oxygens_on_Si": 0.5, "share_of_its_oxygens_on_Hf": 0.55}, "Pm": {"effective_coordination_number": 4.7, "oxygen_bond_angstrom": 2.344, "share_of_its_oxygens_on_Si": 0.74, "share_of_its_oxygens_on_Hf": 0.53}}, "Si_O_Si_bridges": 36, "oxygens_on_one_Si": 24, "O_O_bonds": 0}, "structure_from_the_learned_potentials": {"cell_angstrom": [10.5, 10.5, 29.0], "elements": "Si O O O O Si Si O O O Si O Si O O Si Si O Si Si O O O O O O O Si O O Si O O O O O O O Si O Si Si O O Si O Si O O O O Si O O O O Si O O O Si O O Si O O Si O O Si Si Si O O O O Hf O O Hf Hf O O O O O Hf O O O O O Hf O O O Hf O O O O O O Hf O O Hf Hf Hf O O O O O Hf O O Hf Hf Hf O O Hf O O Hf O O O O Hf Hf O O Hf O Hf O Hf Hf O Hf Hf O Lu O O Lu Pm O O Lu O Lu Pm O O O Pm Pm O O O O", "tags": "11111010010010001101010101001101001111001001101010010010000111100101101111211121121112111212112221221111212212122111111222222121212211222212222211111111111111111111", "positions_angstrom": [[8.974, 10.186, 16.806], [5.385, 8.78, 9.768], [4.044, 7.755, 11.762], [7.424, 0.585, 10.284], [0.212, 4.712, 15.083], [1.683, 9.349, 5.754], [9.155, 6.878, 9.46], [3.358, 4.165, 8.35], [4.925, 0.256, 5.512], [8.367, 7.878, 10.417], [9.61, 0.079, 5.939], [5.833, 0.377, 7.979], [4.643, 7.601, 13.283], [0.012, 7.313, 8.631], [5.95, 8.423, 5.182], [5.747, 9.278, 8.248], [8.377, 1.804, 9.837], [1.143, 7.18, 11.62], [7.364, 8.308, 6.026], [7.736, 3.256, 12.437], [2.105, 6.207, 7.598], [9.086, 3.482, 13.342], [8.967, 1.576, 5.76], [0.047, 10.021, 11.963], [4.511, 8.769, 7.303], [3.214, 4.134, 16.5], [7.072, 8.589, 7.61], [4.584, 9.181, 5.709], [9.914, 1.489, 10.189], [1.685, 1.575, 11.485], [1.116, 0.447, 8.059], [4.072, 0.715, 12.096], [8.209, 4.13, 6.451], [3.106, 8.949, 5.031], [3.725, 7.194, 16.546], [3.708, 3.329, 11.843], [8.0, 3.042, 10.851], [9.013, 9.984, 18.506], [8.014, 2.541, 6.683], [8.266, 6.064, 8.351], [1.337, 0.731, 15.799], [0.682, 6.831, 7.226], [0.907, 7.991, 6.148], [1.25, 2.285, 16.313], [4.812, 7.296, 10.38], [1.533, 2.036, 8.044], [0.554, 0.557, 10.868], [8.243, 2.182, 8.254], [1.594, 5.073, 10.021], [2.145, 10.183, 7.066], [6.48, 2.259, 6.275], [3.245, 1.935, 11.245], [10.131, 0.107, 7.496], [10.202, 5.732, 6.57], [6.868, 4.612, 12.578], [7.892, 6.78, 5.857], [8.597, 5.654, 6.801], [3.987, 2.076, 7.084], [8.492, 9.428, 5.619], [1.583, 0.365, 14.237], [2.127, 7.483, 16.764], [3.744, 6.584, 9.437], [9.624, 5.745, 10.617], [5.31, 1.259, 6.716], [0.48, 10.253, 5.06], [5.997, 6.338, 10.744], [3.064, 2.584, 8.282], [1.254, 10.352, 9.554], [5.65, 0.044, 14.572], [2.675, 5.5, 8.917], [0.682, 5.729, 11.179], [10.042, 4.774, 13.61], [8.41, 8.786, 16.231], [5.184, 1.474, 17.322], [1.973, 9.294, 22.155], [9.046, 6.669, 18.603], [4.945, 5.458, 16.242], [6.518, 6.748, 16.183], [8.972, 9.294, 22.154], [3.711, 0.495, 14.131], [2.015, 6.229, 19.794], [3.723, 8.968, 23.968], [3.725, 5.133, 20.341], [0.643, 7.973, 19.99], [0.269, 0.247, 20.335], [1.969, 1.321, 21.954], [9.11, 4.757, 19.386], [2.932, 0.486, 16.245], [2.126, 0.939, 18.692], [5.472, 4.042, 22.154], [9.936, 2.739, 19.7], [8.973, 4.046, 22.157], [5.448, 4.055, 19.76], [1.614, 6.173, 17.74], [3.722, 1.275, 23.908], [0.221, 6.527, 23.918], [3.724, 10.407, 22.437], [4.197, 2.462, 19.424], [7.222, 6.526, 23.913], [1.973, 4.046, 22.152], [6.013, 4.059, 15.334], [7.15, 10.475, 20.385], [3.245, 7.777, 19.745], [5.488, 0.825, 19.299], [0.225, 3.716, 23.967], [9.658, 4.428, 17.516], [5.472, 7.822, 23.544], [0.221, 10.409, 22.438], [3.31, 2.245, 17.392], [7.221, 3.716, 23.969], [9.171, 6.175, 13.648], [0.221, 8.97, 23.967], [8.97, 1.322, 21.957], [3.883, 10.244, 20.332], [1.097, 4.271, 16.812], [5.452, 4.944, 18.097], [1.85, 3.537, 18.651], [8.676, 1.16, 19.798], [9.051, 8.222, 19.787], [8.972, 7.822, 23.544], [8.973, 6.573, 21.96], [3.724, 6.526, 23.916], [5.472, 2.57, 23.543], [5.47, 1.321, 21.957], [0.222, 1.276, 23.91], [1.372, 2.164, 20.005], [7.22, 8.967, 23.968], [6.869, 2.052, 13.124], [5.47, 6.569, 21.96], [7.288, 7.79, 20.269], [8.972, 2.571, 23.543], [1.971, 7.823, 23.547], [7.024, 2.312, 19.39], [5.574, 9.485, 18.433], [0.223, 5.161, 22.444], [5.473, 9.292, 22.152], [3.723, 5.16, 22.442], [7.223, 1.275, 23.914], [2.024, 9.442, 19.499], [7.223, 5.158, 22.442], [1.971, 6.573, 21.963], [1.972, 2.571, 23.54], [7.224, 10.409, 22.44], [3.722, 3.717, 23.967], [5.309, 8.236, 20.158], [1.956, 8.83, 17.657], [3.589, 1.86, 9.656], [4.93, 4.055, 13.328], [1.099, 8.549, 13.309], [1.114, 7.494, 15.52], [3.755, 8.763, 14.055], [7.616, 6.614, 11.997], [4.497, 6.116, 13.98], [6.373, 1.935, 15.422], [8.822, 6.488, 16.106], [0.689, 4.757, 12.482], [0.019, 10.457, 16.328], [4.254, 2.304, 14.575], [6.335, 10.312, 11.948], [5.742, 8.889, 16.233], [7.275, 4.853, 20.301], [7.976, 0.895, 16.501], [0.289, 5.215, 20.352], [6.249, 8.013, 13.146]]}, "structure_after_r2SCAN": {"cell_angstrom": [10.5, 10.5, 29.0], "elements": "Si O O O O Si Si O O O Si O Si O O Si Si O Si Si O O O O O O O Si O O Si O O O O O O O Si O Si Si O O Si O Si O O O O Si O O O O Si O O O Si O O Si O O Si O O Si Si Si O O O O Hf O O Hf Hf O O O O O Hf O O O O O Hf O O O Hf O O O O O O Hf O O Hf Hf Hf O O O O O Hf O O Hf Hf Hf O O Hf O O Hf O O O O Hf Hf O O Hf O Hf O Hf Hf O Hf Hf O Lu O O Lu Pm O O Lu O Lu Pm O O O Pm Pm O O O O", "tags": "11111010010010001101010101001101001111001001101010010010000111100101101111211121121112111212112221221111212212122111111222222121212211222212222211111111111111111111", "positions_angstrom": [[9.222, 10.449, 16.688], [5.371, 8.797, 9.776], [3.969, 7.997, 11.81], [7.448, 0.633, 10.269], [0.364, 4.974, 14.925], [1.683, 9.349, 5.754], [9.139, 6.922, 9.42], [3.358, 4.165, 8.35], [4.925, 0.256, 5.512], [8.29, 7.926, 10.317], [9.61, 0.079, 5.939], [5.833, 0.377, 7.979], [4.818, 7.807, 13.224], [0.012, 7.313, 8.631], [5.95, 8.423, 5.182], [5.747, 9.278, 8.248], [8.462, 1.78, 9.806], [1.203, 7.033, 11.766], [7.364, 8.308, 6.026], [7.855, 3.276, 12.356], [2.105, 6.207, 7.598], [9.035, 3.474, 13.505], [8.967, 1.576, 5.76], [0.261, 9.978, 11.955], [4.511, 8.769, 7.303], [3.47, 4.482, 16.248], [7.072, 8.589, 7.61], [4.584, 9.181, 5.709], [9.98, 1.356, 10.11], [1.729, 1.616, 11.429], [1.116, 0.447, 8.059], [4.159, 0.816, 12.079], [8.209, 4.13, 6.451], [3.106, 8.949, 5.031], [4.079, 7.507, 16.41], [3.71, 3.404, 11.841], [8.275, 3.055, 10.824], [9.322, 10.196, 18.361], [8.014, 2.541, 6.683], [8.266, 6.064, 8.351], [1.569, 0.984, 15.634], [0.682, 6.831, 7.226], [0.907, 7.991, 6.148], [1.544, 2.577, 16.067], [4.714, 7.397, 10.43], [1.533, 2.036, 8.044], [0.658, 0.529, 10.833], [8.243, 2.182, 8.254], [1.549, 5.062, 9.975], [2.145, 10.183, 7.066], [6.48, 2.259, 6.275], [3.281, 2.001, 11.227], [10.131, 0.107, 7.496], [10.202, 5.732, 6.57], [6.982, 4.627, 12.385], [7.892, 6.78, 5.857], [8.597, 5.654, 6.801], [3.987, 2.076, 7.084], [8.492, 9.428, 5.619], [1.85, 0.529, 14.11], [2.46, 7.785, 16.52], [3.674, 6.621, 9.514], [9.593, 5.84, 10.616], [5.31, 1.259, 6.716], [0.48, 10.253, 5.06], [5.798, 6.412, 11.006], [3.064, 2.584, 8.282], [1.366, 10.318, 9.532], [5.924, 0.249, 14.54], [2.675, 5.5, 8.917], [0.648, 5.685, 11.157], [10.002, 4.801, 13.571], [8.628, 9.088, 16.053], [5.468, 1.796, 17.1], [2.268, 9.648, 21.919], [9.321, 6.984, 18.402], [5.262, 5.721, 16.034], [6.872, 6.959, 15.971], [9.266, 9.648, 21.918], [3.964, 0.694, 14.14], [2.305, 6.556, 19.538], [4.018, 9.321, 23.732], [4.011, 5.459, 20.117], [0.951, 8.286, 19.776], [0.557, 0.588, 20.115], [2.264, 1.675, 21.718], [9.398, 5.066, 19.162], [3.154, 0.731, 16.133], [2.406, 1.262, 18.477], [5.767, 4.396, 21.918], [10.209, 3.056, 19.45], [9.268, 4.399, 21.921], [5.736, 4.352, 19.553], [1.903, 6.494, 17.49], [4.017, 1.628, 23.672], [0.516, 6.881, 23.682], [4.019, 10.76, 22.201], [4.467, 2.779, 19.181], [7.517, 6.879, 23.677], [2.268, 4.399, 21.916], [6.237, 4.274, 15.137], [7.437, 10.818, 20.159], [3.534, 8.101, 19.502], [5.771, 1.155, 19.027], [0.52, 4.069, 23.731], [9.921, 4.776, 17.299], [5.767, 8.175, 23.308], [0.516, 10.762, 22.202], [3.603, 2.57, 17.093], [7.516, 4.07, 23.733], [9.089, 6.169, 13.621], [0.516, 9.323, 23.731], [9.265, 1.676, 21.721], [4.187, 10.571, 20.095], [1.379, 4.579, 16.568], [5.738, 5.214, 17.893], [2.116, 3.861, 18.401], [8.957, 1.473, 19.517], [9.342, 8.485, 19.634], [9.266, 8.176, 23.308], [9.268, 6.927, 21.724], [4.019, 6.879, 23.68], [5.766, 2.924, 23.307], [5.765, 1.674, 21.721], [0.517, 1.629, 23.674], [1.669, 2.498, 19.755], [7.515, 9.321, 23.732], [6.93, 2.081, 12.967], [5.765, 6.922, 21.724], [7.554, 8.118, 20.079], [9.267, 2.924, 23.307], [2.266, 8.177, 23.312], [7.287, 2.642, 19.168], [5.877, 9.797, 18.171], [0.518, 5.514, 22.209], [5.768, 9.646, 21.916], [4.018, 5.513, 22.206], [7.518, 1.628, 23.678], [2.304, 9.763, 19.247], [7.518, 5.511, 22.206], [2.266, 6.927, 21.727], [2.267, 2.924, 23.304], [7.518, 10.762, 22.204], [4.017, 4.07, 23.732], [5.584, 8.598, 19.92], [2.213, 9.116, 17.424], [3.642, 1.898, 9.652], [5.034, 4.23, 13.183], [1.688, 8.693, 13.05], [1.494, 7.779, 15.234], [4.044, 8.982, 14.074], [7.657, 6.689, 11.934], [4.693, 6.32, 13.892], [6.697, 2.174, 15.277], [9.124, 6.79, 15.939], [0.511, 4.588, 12.341], [0.247, 10.777, 16.216], [4.455, 2.52, 14.593], [6.367, 10.466, 11.944], [6.061, 9.063, 16.059], [7.564, 5.178, 20.087], [8.257, 1.224, 16.547], [0.58, 5.54, 20.122], [6.386, 8.25, 13.021]]}, "notes_on_the_results": {"known_limit": "Where our DFT code holds a lanthanide's 4f shell in the core, it uses pslibrary's PAW files with an added f projector. That projector was set by agreement with VASP, so a repeat in VASP isn't wholly independent. "}, "run_times": ["melt and quench of 2 cells with the learned potential PET-MAD, 64 runs (164 atoms): 2,799 to 5,466 s each on 4 vCPUs (AMD EPYC, Intel Xeon).", "r²SCAN relaxation in our DFT code, 128 runs (164 atoms): 192 to 1,588 s each on 16 vCPUs (AMD EPYC, Intel Xeon).", "HSE06 single point in our DFT code, 4 runs (164 atoms): 889 to 1,066 s each on 16 vCPUs (Intel Xeon)."]}